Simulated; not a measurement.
{"property": "binding energies and charge levels of a defect pair", "host": "zinc-blende AlAs", "formula": "AlAs", "space_group": "F-43m", "defect": "O on a site of As next to O on a site of As", "symbol": "O_As–O_As", "method": "The defects' values and the gaps are calculated by DFT, and not measured. The main ones are the hybrid HSE06's, with r²SCAN's beside them where those were obtained. The program is the DFT code, a plane-wave PAW code, at 420 eV, with one mean-value k-point in each supercell. In every functional the cell is held at r²SCAN's lattice, and the host's sites and the distances between them are r²SCAN's. At each charge r²SCAN relaxed many starts in the small cell (sites, bonds made or broken, spins and random moves), and the best of those in the main cell. HSE06 then relaxed the best few at the charges that might be stable, with further starts where a carrier might settle on one atom. In the main cell the lowest states' energies add r²SCAN's change from that k-point to a 2×2×2 mesh. Charged cells have Kumagai and Oba's correction (Phys. Rev. B 89, 195205), by our own code, with the static permittivity. Band edges are the perfect crystal's in the same functional, a hybrid's from a coarse mesh plus r²SCAN's change to a fine one, and they aren't shifted to the measured gap. As a check of the size, r²SCAN's lowest structures were relaxed again in the large cell. There is no spin–orbit coupling, dispersion term or vibrational energy. Each run's spin is collinear and fixed. Open shells with no net spin were tried only on dangling bonds in a covalent crystal, or where some moments had turned over by themselves. Holes on separate anions were mostly tried only with parallel spins, so their net spin is undecided.", "known_error": "Against 60 measured levels of pairs, most of them in Si and none a deep one in an oxide, this method's HSE06 missed by 0.09 eV on average and by at most 0.42, so close levels or spins may be in the wrong order, and 14 of the 60 came out metastable or at or beyond a band's edge. Against 18 measured binding energies HSE06 missed by 0.21 eV on average and by at most 0.74, nearly always binding too strongly. Other functionals' values weren't checked against measurements. Levels in wide-gap oxides and nitrides are probably less sure, since they move with the share of exact exchange. The large cell moved about 95% of r²SCAN's levels and bindings by 0.09 eV or less, though it tends to move a layered host's further. Searching 61 defects again, with three times the random moves, found a lower state in HSE06 for 5 of them, by 0.2 to 0.5 eV, and at 7 of 183 stable charges.", "definitions": "The two parts are nearest neighbours of their kinds of site, and an interstitial lies beside its partner or on an atom beside it. A binding energy is the separate parts' energy less the pair's, so it's positive where they attract. At a fixed charge the parts share it in the cheapest way that their counted states allow, which may leave a hole (h⁺) or an electron (e⁻) to the crystal. At a given Fermi level each has its own stable charge, and electrons come and go at that level. A neutral defect is the lowest of its neutral state and its charged ones with their carriers given to the crystal, at the band's edge or self-trapped. Each charge has the lowest sites, shape and spin that were found for it, so a level may join states on unlike sites. Levels are thermodynamic. Stable charges, structures and unlabelled values are HSE06's. A level at or just beyond an edge is of a localised state, and may lie inside the real gap, above all where HSE06's is too narrow. Another functional's values are for the same charges, from its own valence band, and may lie outside its own gap. They're left out where no such state was obtained in it, or its lowest isn't counted. A state isn't counted if a carrier has over 30% of its weight spread on the far half of the atoms, so shallow, hydrogen-like levels are missing, and such a donor or acceptor shows as charged across the gap. Nor is one in which the host breaks down at an extreme charge, by joining its anions with more holes than the parts bring or by further atoms leaving their sites, though most that have a milder charge's shape do count, as do most pairs with v_O at +2. Such states weren't searched in full. A state's energy is its cell's less the perfect cell's, with its electrons exchanged at the valence band's top and no reservoir for its atoms. Its nearest atoms are in Å from its middle. An atom's moment is the spin in its share of the cell, which can be a neighbour's dangling bond's. A small v is a vacancy.", "notes_with_values_in_HSE06_unless_they_name_another_method": ["Some of these results are doubtful; see the notes after them."], "band_gap_eV": {"HSE06": 2.09, "r2SCAN": 1.82}, "binding_energies": {"at_fixed_charge": [{"reaction": "O_As(+1) + O_As(+1) → O_As–O_As(+2)", "binding_eV": {"HSE06": 0.06, "r2SCAN": 0.05, "r2SCAN_in_the_large_cell": 0.05}}, {"reaction": "O_As(0) + O_As(0) → O_As–O_As(0)", "binding_eV": {"HSE06": 1.71, "r2SCAN": 1.58, "r2SCAN_in_the_large_cell": 1.6}}, {"reaction": "O_As(-1) + O_As(-1) → O_As–O_As(-2)", "binding_eV": {"HSE06": 0.45, "r2SCAN": 0.46, "r2SCAN_in_the_large_cell": 0.47}}], "by_fermi_level_in_HSE06": [{"fermi_level": "the valence band's top", "reaction": "O_As(+1) + O_As(+1) → O_As–O_As(+2)", "binding_eV": {"HSE06": 0.06}}, {"fermi_level": "mid-gap", "reaction": "O_As(+1) + O_As(+1) + 2 e⁻ → O_As–O_As(0)", "binding_eV": {"HSE06": 0.95}}, {"fermi_level": "the conduction band's bottom", "reaction": "O_As(-1) + O_As(-1) → O_As–O_As(-2)", "binding_eV": {"HSE06": 0.45}}], "between_neutral_defects_in_HSE06": {"binding_eV": {"HSE06": 1.71}, "with_their_carriers_in_the_crystal": []}, "further_apart_in_r2SCAN": {"charge": 2, "about": "Some pairings beyond nearest neighbours, on the nearest pair's kinds of site, each relaxed once at its spin, with no search. A negative energy means that it's bound more strongly.", "pairings": [{"sites_apart_Å": 5.68, "energy_above_the_nearest_pair_eV": {"r2SCAN": 0.24}}]}}, "stable_charges_in_HSE06": [2, 0, -2], "charge_transition_levels": [{"transition": "(+2/0)", "above_valence_band_eV": {"HSE06": 0.6, "r2SCAN": 0.39, "r2SCAN_in_the_large_cell": 0.37}, "below_conduction_band_in_HSE06_eV": 1.49}, {"transition": "(0/-2)", "above_valence_band_eV": {"HSE06": 2.06, "r2SCAN": 1.84, "r2SCAN_in_the_large_cell": 1.83}, "below_conduction_band_in_HSE06_eV": 0.03}], "levels_of_metastable_charges_between": [{"transition": "(+2/+1)", "above_valence_band_eV": {"HSE06": 0.7, "r2SCAN": 0.44}, "below_conduction_band_in_HSE06_eV": 1.39}, {"transition": "(+1/0)", "above_valence_band_eV": {"HSE06": 0.49, "r2SCAN": 0.34}, "below_conduction_band_in_HSE06_eV": 1.6}, {"transition": "(-1/-2)", "above_valence_band_eV": {"HSE06": 1.66}, "below_conduction_band_in_HSE06_eV": 0.43}], "parts_alone": {"O_As": {"stable_charges_in_HSE06": [1, 0, -1], "charge_transition_levels": [{"transition": "(+1/0)", "above_valence_band_eV": {"HSE06": 1.42, "r2SCAN": 1.16, "r2SCAN_in_the_large_cell": 1.15}, "below_conduction_band_in_HSE06_eV": 0.67}, {"transition": "(0/-1)", "above_valence_band_eV": {"HSE06": 1.43, "r2SCAN": 1.27, "r2SCAN_in_the_large_cell": 1.27}, "below_conduction_band_in_HSE06_eV": 0.66}]}}, "states": [{"method": "HSE06, with r²SCAN's change to the finer mesh in its energy", "charge": 2, "stable_for_fermi_levels_eV": [0.0, 0.6], "net_spin_μB": 0, "structure": "One O lies 0.68 Å from a 4-fold site of As, with 3 Al at 1.89 to 1.93 Å. One O lies 0.68 Å from a 4-fold site of As, with 3 Al at 1.89 to 1.93 Å. Those two atoms are 2.94 Å apart.", "energy_eV": {"HSE06": 8580.367}, "of_which_Kumagai_Oba_correction_eV": 0.242, "nearest_atoms": ["O -1.04 1.04 0.00", "O 1.04 -1.04 0.00", "Al 0.00 0.00 1.19", "Al -2.51 0.16 -0.90", "Al 2.51 -0.16 -0.90", "Al -0.16 2.51 -0.90", "Al 0.16 -2.51 -0.90", "As -1.37 -1.37 -2.42", "As 1.37 1.37 -2.42"], "next_state_found": {"method": "HSE06, with r²SCAN's change to the finer mesh in its energy", "higher_by_eV": {"HSE06": 0.08}, "net_spin_μB": 0, "structure": "One O lies 0.66 Å from a 4-fold site of As, with 3 Al at 1.82 to 1.97 Å. One O lies 0.60 Å from a 4-fold site of As, with 3 Al at 1.91 to 1.92 Å. Those two atoms are 4.81 Å apart."}}, {"method": "HSE06, with r²SCAN's change to the finer mesh in its energy", "charge": 1, "stable_for_fermi_levels_eV": null, "net_spin_μB": 1, "structure": "One Al lies between the sites, with 1 O at 1.86 Å, 2 As at 2.52 Å and 1 Al at 2.95 Å. One O lies 0.55 Å from a 4-fold site of As, with 3 Al at 1.86 to 1.91 Å. One O lies 0.64 Å from a 4-fold site of As, with 3 Al at 1.91 Å. A 4-fold site of Al is empty, 1.22 Å from the Al, 2.47 Å from the O and 3.10 Å from the O. Its largest moments, in μB, are 0.29 on Al and 0.25 on Al.", "energy_eV": {"HSE06": 8581.069}, "of_which_Kumagai_Oba_correction_eV": 0.023}, {"method": "HSE06, with r²SCAN's change to the finer mesh in its energy", "charge": 0, "stable_for_fermi_levels_eV": [0.6, 2.06], "net_spin_μB": 0, "structure": "One Al lies between the sites, with 1 O at 1.89 Å, 3 Al at 2.59 to 3.19 Å and 2 As at 2.61 Å. One O lies 0.74 Å from a 4-fold site of As, with 3 Al at 1.86 to 1.89 Å. One O lies 0.65 Å from a 4-fold site of As, with 3 Al at 1.91 Å. A 4-fold site of Al is empty, 1.40 Å from the Al, 2.53 Å from the O and 3.11 Å from the O.", "energy_eV": {"HSE06": 8581.564}, "of_which_Kumagai_Oba_correction_eV": 0, "nearest_atoms": ["Al -0.91 -0.86 -0.91", "O -1.02 1.02 -1.02", "O 1.87 0.82 1.87", "Al -0.06 1.83 -2.40", "Al -2.40 1.83 -0.06", "Al 0.46 1.73 2.79", "Al 2.77 -0.60 2.77", "Al 2.79 1.73 0.46", "As -1.34 -2.22 1.27", "As 1.27 -2.22 -1.34", "Al -2.72 -1.26 -2.72", "As -1.15 3.19 1.53", "As 1.53 3.19 -1.15"]}, {"method": "HSE06, with r²SCAN's change to the finer mesh in its energy", "charge": -1, "stable_for_fermi_levels_eV": null, "net_spin_μB": 1, "structure": "One Al lies between the sites, with 1 O at 1.92 Å, 2 As at 2.69 to 2.85 Å and 3 Al at 2.73 to 3.20 Å. One O lies 0.93 Å from a 4-fold site of As, with 3 Al at 1.82 to 1.92 Å. One O lies 0.66 Å from a 4-fold site of As, with 3 Al at 1.88 to 1.91 Å. A 4-fold site of Al is empty, 1.09 Å from the Al, 2.77 Å from the O and 3.12 Å from the O. Its largest moments, in μB, are 0.28 on Al and 0.13 on Al.", "energy_eV": {"HSE06": 8584.025}, "of_which_Kumagai_Oba_correction_eV": 0.195}, {"method": "HSE06, with r²SCAN's change to the finer mesh in its energy", "charge": -2, "stable_for_fermi_levels_eV": [2.06, 2.09], "net_spin_μB": 0, "structure": "One Al lies between the sites, with 2 O at 1.83 to 1.91 Å, 3 As at 2.50 to 3.09 Å and 2 Al at 3.10 to 3.20 Å. One O lies between the sites, with 3 Al at 1.80 to 1.93 Å. One O lies 0.54 Å from a 4-fold site of As, with 3 Al at 1.88 to 1.91 Å. A 4-fold site of Al is empty, 1.03 Å from the Al, 2.79 Å from the O and 2.48 Å from the O. A 4-fold site of As is empty, 3.80 Å from the Al, 2.05 Å from the O and 4.48 Å from the O. The two empty sites are 4.71 Å apart. Of the host's other atoms, these have drawn together: Al–Al from 4.01 to 2.71 Å and Al–Al from 4.01 to 2.77 Å.", "energy_eV": {"HSE06": 8585.688}, "of_which_Kumagai_Oba_correction_eV": 0.593, "nearest_atoms": ["Al 0.89 0.31 0.08", "O -0.62 -0.45 -0.64", "O 0.53 -0.26 1.88", "Al -1.40 0.71 -1.98", "Al -1.54 -1.98 -0.75", "Al 1.55 -1.56 2.77", "Al -0.79 0.76 2.78", "Al -3.61 0.97 -0.33", "Al -3.59 -2.02 -2.52", "As 2.99 2.17 1.37", "As 2.90 -0.56 -1.26", "As 0.30 2.35 -1.23", "As 0.28 -3.48 -1.48", "As 0.09 -0.47 -3.99"], "next_state_found": {"method": "HSE06, with r²SCAN's change to the finer mesh in its energy", "higher_by_eV": {"HSE06": 0.21}, "net_spin_μB": 0, "structure": "One Al lies between the sites, with 1 O at 1.93 Å, 2 As at 2.52 to 2.63 Å and 2 Al at 2.72 to 3.20 Å. One O lies 0.94 Å from a 4-fold site of As, with 3 Al at 1.79 to 1.94 Å. One O lies 0.62 Å from a 4-fold site of As, with 3 Al at 1.86 to 1.93 Å. A 4-fold site of Al is empty, 1.30 Å from the Al, 4.97 Å from the O and 2.57 Å from the O. Of the host's other atoms, these have drawn together: Al–Al from 4.01 to 2.72 Å."}}], "search": {"charges_tried": [-4, -3, -2, -1, 0, 1, 2, 3, 4], "r2SCAN_relaxations_in_the_small_cell": 557, "r2SCAN_relaxations_in_the_main_cell": 58, "HSE06_relaxations": 22}, "host_crystal": {"lattice": "relaxed in r²SCAN", "primitive_cell_Å": ["2.8390 -2.8390 0.0000", "-2.8390 0.0000 -2.8389", "2.8390 2.8390 0.0000"], "atoms_Å": ["Al 0.0000 0.0000 0.0000", "As 1.4195 -1.4195 -1.4195"], "static_permittivity_in_r2SCAN_xx_yy_zz": [10.2, 10.2, 10.2], "supercells": {"small": {"atoms": 64, "nearest_image_Å": 11.4}, "main": {"atoms": 216, "nearest_image_Å": 17.0, "matrix": [[-3, -6, -3], [-3, 0, 3], [-3, 0, -3]], "k_point": [0.23, -0.23, -0.25]}, "large": {"atoms": 512, "nearest_image_Å": 22.7}}}, "notes_on_the_results": {"notes_with_values_in_HSE06_unless_they_name_another_method": ["O_As–O_As(0) has more of the host's atoms off their sites than at +2, so its further carriers may be held by the rearranged host as much as by the defect.", "O_As–O_As(-2) has more of the host's atoms off their sites than at +2, so its further carriers may be held by the rearranged host as much as by the defect."]}, "run_times": ["search of many r²SCAN relaxations, four at a time, in the small cell, 11 runs (64 atoms): 961 to 2,133 s each on 16 vCPUs (AMD EPYC).", "r²SCAN relaxation, in the main cell, 60 runs: 5 to 14 s each on one H100.", "HSE06 band edges, in the primitive cell (2 atoms): 7 s on 32 vCPUs (AMD EPYC).", "r²SCAN band edges, in the primitive cell, 2 runs (2 atoms): 5 to 24 s each on 32 vCPUs (AMD EPYC).", "HSE06 relaxation, in the main cell, 23 runs: 11 to 59 s each on one H100.", "r²SCAN single point, in the main cell on 2×2×2 k-points, 31 runs: 8 to 16 s each on one H100.", "r²SCAN single point, in the main cell, 12 runs: 4 to 6 s each on one H100.", "r²SCAN relaxation, in the large cell, 4 runs: 11 to 19 s each on one H100."]}